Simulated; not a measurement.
{"formula": "Rb2YBiSe4", "space_group": "P2/m", "property": "effective masses", "method": {"name": "r²SCAN+rVV10 without spin–orbit coupling or phonons, as the bare bands' conductivity masses, averaged over each edge's carriers at 300 K", "program": "The DFT code and BoltzTraP2 26.3.1", "known_error": "Without spin–orbit coupling, masses in compounds of Tl, Pb, Bi, Po or At can be far off, and in our tests on two lead chalcogenides were about four times the measured ones or more."}, "notes": ["A carrier's mass is the harmonic mean over directions.", "The distance to the next band is the least at one k-point, among the states within 0.1 eV of the edge.", "Spin–orbit coupling on its heavy atoms can change the masses markedly.", "Coordinates of k are in the reciprocal axes of the conventional cell.", "The remaining notes are on the crystal's structure and ground state.", "Without spin–orbit coupling, the gap in r²SCAN+rVV10 of a compound of Pb, Bi or Po can be far wider than the real one, as it is in PbTe and Bi₂Te₃.", "With spin–orbit coupling a gap in r²SCAN+rVV10 is usually too narrow, so it needn't be nearer the real one than the gap without."], "values": {"electron_mass_mₑ": 0.37, "electron_masses_by_direction_mₑ": {"along b": 0.2, "at 8° from the normal to the bc plane": 0.43, "at 8° from c": 1.5}, "electron_density_of_states_mass_mₑ": 0.48, "effective_density_of_conduction_states_at_300_K_per_cm3": 8.3e+18, "conduction_bottom_at": "zone-boundary point k = (0, 0, 0.5)", "distance_to_the_next_conduction_band_eV": 0.61, "hole_mass_mₑ": 0.9, "hole_masses_by_direction_mₑ": {"along a": 0.38, "along b": 2.1, "normal to the ab plane": 5.3}, "hole_density_of_states_mass_mₑ": 1.8, "effective_density_of_valence_states_at_300_K_per_cm3": 5.9e+19, "valence_top_at": "zone-boundary point k = (0, 0.5, 0.5)", "distance_to_the_next_valence_band_eV": 0.29}, "structure": {"cell": {"a": 7.389, "b": 4.238, "c": 8.263, "beta": 107.09}, "sites": [["Rb", "1a", 0, 0, 0], ["Rb", "1e", 0.5, 0.5, 0], ["Y", "1f", 0, 0.5, 0.5], ["Bi", "1g", 0.5, 0, 0.5], ["Se", "2m", 0.227, 0, 0.6991], ["Se", "2n", 0.259, 0.5, 0.2973]], "relaxed_in": "r²SCAN+rVV10", "starting_structure": "a calculated one from the Alexandria database"}, "ground_state": {"method": "r²SCAN+rVV10", "program": "dft", "energy_above_hull_meV_per_atom": 0, "magnetic_order": "none"}, "run_times": {"this_property": ["r²SCAN+rVV10 single point with band energies (8 atoms, 36 k-points, bands at 64 k-points): 13 s on 4 vCPUs (AMD EPYC).", "r²SCAN+rVV10 single point with band energies, 5 runs (8 atoms, 36 k-points): from 5 s (bands at 134 k-points) to 12 s (bands at 320 k-points) on 16 vCPUs, summing to 43 s.", "BoltzTraP2, band interpolation and Boltzmann transport (8 atoms, 5 bands, 690 irreducible k-points): 30 s on 4 vCPUs (Intel Xeon).", "Together these used 14 vCPU-minutes."]}}